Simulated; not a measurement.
{"formula": "La5Ni2Al3", "space_group": "Cmcm", "property": "electric field gradients and quadrupole couplings", "method": {"name": "r²SCAN", "program": "our DFT code", "known_error": "In our tests on 74 crystals, 83 quadrupole couplings of various elements lay typically 10% from the measured ones, and within 25% four times in five, though small ones can be far off."}, "notes": ["The gradients are for atoms at rest. Vzz is the tensor's principal value of largest size. A coupling is the size of eQVzz/h, for the isotope's tabulated quadrupole moment Q (Stone, IAEA, INDC(NDS)-0833, 2021). A site's number counts its element's sites in the structure's order.", "The gradient at Ni is less sure than the known error says. In our repeats of gradients over 0.3 × 10²¹ V/m² that passed our other checks, our DFT code's and VASP's sizes differed by over a quarter at 17 of 48 sites of Ni and 12 of 44 of Ir, against 4% of all others.", "At La1, La2, La3 and Ni, a coarser mesh of k-points may change the gradient by up to a quarter, or by 0.04 × 10²¹ V/m² where it is small."], "caution": "Some of these results are doubtful; see the notes after them.", "values": {"sites": {"La1": {"Vzz_1e21_V_per_m2": -7.01, "asymmetry": 0.32, "isotope": "139La", "quadrupole_coupling_size_MHz": 34.9, "highest_NQR_line_MHz": 7.41}, "La2": {"Vzz_1e21_V_per_m2": -10.7, "asymmetry": 0.86, "isotope": "139La", "quadrupole_coupling_size_MHz": 53.4, "highest_NQR_line_MHz": 10.5}, "La3": {"Vzz_1e21_V_per_m2": 14.0, "asymmetry": 0.99, "isotope": "139La", "quadrupole_coupling_size_MHz": 69.5, "highest_NQR_line_MHz": 13.3}, "Ni": {"Vzz_1e21_V_per_m2": 7.79, "asymmetry": 0.11, "isotope": "61Ni", "quadrupole_coupling_size_MHz": 30.5, "highest_NQR_line_MHz": 15.3}, "Al1": {"Vzz_1e21_V_per_m2": -2.09, "asymmetry": 0.24, "Vzz_axis": "along c", "isotope": "27Al", "quadrupole_coupling_size_MHz": 7.42, "highest_NQR_line_MHz": 2.2}, "Al2": {"Vzz_1e21_V_per_m2": 1.3, "asymmetry": 0.93, "Vzz_axis": "at 87° to its shortest bond (to Ni)", "isotope": "27Al", "quadrupole_coupling_size_MHz": 4.63, "highest_NQR_line_MHz": 1.24}}}, "structure": {"cell": {"a": 14.283, "b": 6.885, "c": 10.439}, "sites": [["La", "4c", 0, 0.1051, 0.25], ["La", "8e", 0.3751, 0, 0], ["La", "8g", 0.2168, 0.7552, 0.25], ["Ni", "8f", 0, 0.1699, 0.5606], ["Al", "4c", 0, 0.6209, 0.25], ["Al", "8e", 0.1459, 0, 0]], "relaxed_in": "r²SCAN", "starting_structure": "a calculated one from the Materials Project"}, "ground_state": {"method": "r²SCAN", "program": "our DFT code", "energy_above_hull_meV_per_atom": 3, "magnetic_order": "none"}, "notes_on_the_results": {"notes": ["By Löwdin's projections, Al1's p orbital along the axis of Vzz holds 0.82 electrons, and the two across it 0.76 each on average; Al2's p orbital along the axis of Vzz holds 0.80 electrons, and the two across it 0.80 each on average. These counts move charge from anions to cations, so they compare only between sites with like neighbours, and to about 0.03 electron. In our tests an imbalance of under 0.2 electron followed the gradient poorly.", "Where the asymmetry is near 1, Vzz's sign and axis say little."]}, "run_times": {"this_property": ["Our DFT code, r²SCAN single point with electric field gradients, 2 runs (20 atoms): 17 s (192 k-points) and 34 s (400 k-points) on 16 vCPUs (AMD EPYC).", "Our DFT code, r²SCAN single point (20 atoms, 192 k-points): 32 s on 16 vCPUs (AMD EPYC).", "Together these used 22 vCPU-minutes."]}}